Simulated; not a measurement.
{"formula": "C18H16N2O6", "space_group": "P-1", "property": "refractive index and optical absorption", "method": {"name": "r²SCAN+rVV10 by independent particles, moved to HSE06's gap, without excitons, local fields, phonons or spin–orbit coupling", "program": "dft", "known_error": "In our tests on three crystals of molecules or rare-gas atoms the refractive index was 6 to 9% too high, partly because their relaxed cells are denser than the measured ones."}, "notes": ["Local fields, which are strong in a molecule or a molecular ion, would lower the index most along its bonds, and can halve the birefringence, though they hardly changed a carbonate's.", "The onsets rest on HSE06's gap, which is too narrow in such crystals, and leave out excitons, which lower a real edge and so take back much of that error, or reverse it. In our two tests, that gap lay 0.3 and 0.4 eV above the measured edge of absorption.", "Coordinates of k are in the reciprocal axes of the conventional cell.", "The remaining notes are on the crystal's structure and ground state.", "In a crystal of molecules, the gap in r²SCAN+rVV10 was typically 35 to 45% narrower than by G₀W₀ in our tests."], "caution": "Some of these results are doubtful; see the notes after them.", "structure": {"cell": {"a": 5.89, "b": 6.719, "c": 10.312, "alpha": 102.06, "beta": 97.59, "gamma": 100.3}, "sites": [["C", "2i", -0.0002, 0.168, 0.096], ["C", "2i", 0.1938, 0.9964, 0.9467], ["C", "2i", 0.2222, 0.2427, 0.6964], ["C", "2i", 0.2365, 0.0417, 0.6375], ["C", "2i", 0.3586, 0.8874, 0.2558], ["C", "2i", 0.373, 0.6886, 0.1925], ["C", "2i", 0.4167, 0.3791, 0.7832], ["C", "2i", 0.4469, 0.9746, 0.6596], ["C", "2i", 0.4693, 0.7644, 0.5947], ["H", "2i", 0.0016, 0.6981, 0.8249], ["H", "2i", 0.0624, 0.2982, 0.6759], ["H", "2i", 0.0841, 0.9337, 0.5743], ["H", "2i", 0.1956, 0.9392, 0.2406], ["H", "2i", 0.2233, 0.5847, 0.1238], ["H", "2i", 0.3082, 0.5067, 0.4716], ["H", "2i", 0.3505, 0.9932, 0.9025], ["H", "2i", 0.4502, 0.341, 0.1108], ["O", "2i", 0.2765, 0.645, 0.5182], ["O", "2i", 0.343, 0.2935, 0.3889], ["O", "2i", 0.3933, 0.5703, 0.8413], ["N", "2i", 0.1933, 0.164, 0.0423]], "relaxed_in": "r²SCAN+rVV10", "starting_structure": "a measured one from the Crystallography Open Database"}, "values": {"refractive_index_at_long_wavelengths": 1.79, "electronic_permittivity": 3.21, "refractive_index_at_589_nm": 1.85, "refractive_index_at_589_nm_by_polarisation": {"at 21° from c": 1.54, "nearly perpendicular to the bc plane": 1.87, "at 32° from b": 2.09}, "birefringence_at_long_wavelengths": 0.48, "birefringence_at_589_nm": 0.554, "abbe_number": 18, "onset_of_direct_absorption_at_1_per_μm_eV": 3.4, "onset_above_band_gap_eV": 0.12, "onset_of_direct_absorption_at_10_per_μm_eV": 4.34, "direct_absorption_at_589_nm_per_μm": 0, "efficiency_of_an_ideal_solar_cell_0.5_μm_thick_by_direct_absorption_percent": 1.6}, "ground_state": {"method": "r²SCAN+rVV10", "program": "dft", "energy_above_hull_meV_per_atom": 201, "magnetic_order": "none"}, "notes_on_the_results": {"notes": ["Every transition is moved up by 0.88 eV, which makes the least direct gap 3.28 eV, as in HSE06. That is also its band gap, to within 0.02 eV.", "The transition across r²SCAN+rVV10's least direct gap, at the zone-boundary point k = (0, 0, 0.5), is weak: its Kane energy 2|p|²/m is 0.07 eV, as a mean over polarisations. The first transition at that point whose mean Kane energy is 1 eV or more lies 1.17 eV higher.", "Some polarisation reaches 1 per μm at 3.29 eV, but from 4.08 to 4.27 eV none does, and only at 4.44 eV do they all. The first polarisation lies at 23° from b and the last at 40° from c, 62° apart. In between, the strongest absorption falls back to 0.00 per μm, at 4.20 eV.", "Up to 10 eV, the mean ε₂, smoothed by 0.1 eV, has 7 peaks, of which the lowest in energy and the most prominent are 0.24 at 3.6 eV, 4.0 at 4.7 eV, 5.2 at 5.4 eV and 3.1 at 6.4 eV.", "A weaker band lies below the main absorption, and the onset at 1 per μm may be either's.", "The remaining notes are on the crystal's structure and ground state.", "Its volume ends 5% smaller than in the measured structure from which it began. The calculation leaves out thermal and zero-point expansion."]}, "run_times": {"this_property": ["HSE06 single point with band energies (42 atoms, 24 k-points, bands at 5 k-points): 23 s on 16 vCPUs (AMD EPYC).", "r²SCAN+rVV10 single point with independent-particle optics (42 atoms, 60 k-points, 164 bands, k·p interpolation between the k-points): 42 s on 16 vCPUs (AMD EPYC).", "r²SCAN+rVV10 single point with independent-particle optics (42 atoms, 60 k-points, 1 k-point for the optics, 54 empty bands): 24 s on 16 vCPUs (AMD EPYC).", "Together these used 24 vCPU-minutes."]}}